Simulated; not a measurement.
{"formula": "CrNiPdPt", "space_group": "I-4m2", "property": "magnetic ground state among collinear orders", "method": {"name": "r²SCAN", "program": "dft", "known_error": "On metals of V to Ni other than oxides and halides in our tests, it told rightly whether a magnet has a net moment or is an antiferromagnet in 82 of 96, made strong magnets' net moments 14% too large on average, and gave moments to 13 of 22 that have no magnetic order. Its competing phases and elements may have used any of our builds. Put on one zero, their energies agreed within 0.13 meV per atom in nine of ten, but about one magnetic run in fifty ended in another state."}, "notes": ["The moments are spins alone, and a site's is that within a sphere whose radius is about 0.4 of its atom's shortest bond.", "The values with spin–orbit coupling rest on a further run, with no atom moved and the spins started along c. All the others leave it out.", "r²SCAN puts the magnetic metals Cr, Fe and Co too low in energy beside many of their compounds, so one that has been made can seem unstable, most of all where that element is among its competing phases.", "Plain r²SCAN's moments in the antiferromagnetic metals that we tested were about right where the measured ones are large, but 1 to 2 μB too high where those are about 2 μB or less. Plain r²SCAN also gives moments, small or large, to many metals that have no magnetic order."], "caution": "Some of these results are doubtful; see the notes after them.", "structure": {"cell": {"a": 3.849, "c": 7.368}, "sites": [["Cr", "2a", 0, 0, 0], ["Ni", "2b", 0, 0, 0.5], ["Pd", "2c", 0, 0.5, 0.25], ["Pt", "2d", 0, 0.5, 0.75]], "relaxed_in": "r²SCAN", "starting_structure": "a calculated one from the Alexandria database"}, "values": {"magnetic_order": "antiferromagnetic", "kind_of_order_is_decided_in_this_method": true, "net_moment_μB_per_formula_unit": 0.0, "site_moments_μB": {"Cr": [3.07, -3.07], "Ni": [0.81, -0.81]}, "with_spin_orbit": {"sizes_of_spin_moments_μB": {"Cr": 3.06, "Ni": 0.78}}, "without_it_on_the_same_k_points": {"sizes_of_spin_moments_μB": {"Cr": 3.07, "Ni": 0.8}}, "list_of_orders": [{"order": "the ground state's order (spins opposed in all of the Cr–Cr pairs at 3.87 Å, half at 4.56 Å and none at 7.28 Å)", "energy_meV_per_magnetic_atom": -74}, {"order": "spins opposed in half of the Cr–Cr pairs at 3.87 Å, 3/4 at 4.56 Å and none at 7.28 Å", "energy_meV_per_magnetic_atom": -43}, {"order": "spins opposed in none of the Cr–Cr pairs at 3.87 Å, all at 4.56 Å and none at 7.28 Å", "energy_meV_per_magnetic_atom": -40}, {"order": "spins opposed in all of the Cr–Cr pairs at 3.87 Å, half at 4.56 Å and all at 7.28 Å", "energy_meV_per_magnetic_atom": -38}, {"order": "parallel spins on Cr with Ni opposed", "energy_meV_per_magnetic_atom": 0}]}, "ground_state": {"method": "r²SCAN", "program": "dft", "energy_above_hull_meV_per_atom": 60}, "notes_on_the_results": {"notes": ["By their coarse meshes of k-points, the list's energies can be several meV off.", "Spins are opposed in half of the Cr–Ni pairs at 2.72 Å and in none at 3.68 Å. The spins form alternating (110) layers, 2.7 Å apart.", "This is the lowest state found from eight collinear starts. The list's distances and energies, per Cr or Ni atom, are from rougher runs with fewer k-points, on the structure relaxed from parallel spins. With the two compared states relaxed and with the full k-points, this state lies 76 meV per Cr or Ni atom below the state whose large Cr spins are parallel. The list leaves out further states, from −14.0 up."]}}